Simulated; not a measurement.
{"formula": "In3AsSe2S", "space_group": "Pmn2_1", "property": "dielectric response", "method": {"name": "r²SCAN perturbation theory for the field, and r²SCAN+rVV10 finite displacements for the vibrations, at 0 K", "program": "dft", "known_error": "In our tests against measurements, in r²SCAN, electronic permittivities of main-group and closed-shell compounds were typically 4% too high (65 crystals), and static ones under 20 were 4% off (85, mostly measured at room temperature)."}, "notes": ["In our tests on crystals that have gaps under 1.5 eV and no Pb or Bi, the electronic permittivity was up to 40% off.", "The indices and the reflectance, at normal incidence, hold well below the gap and above the vibrations, and the polarisability is by Clausius and Mossotti's relation. A single permittivity is a mean over directions, and the single index and the reflectance follow from the mean electronic permittivity. The principal indices are listed lowest first, and the birefringence is their spread.", "Tensors have x along a and y in the plane of a and b, and a Born tensor is that of the atom at its site's listed position, with a row for each direction of the field. An element's sites are numbered in the structure's order.", "The listed frequencies are harmonic, at Γ and transverse, with each degenerate set given once. Stability away from Γ wasn't calculated.", "The static permittivity is for a cell that keeps its shape, so it leaves out any part from a piezoelectric strain."], "caution": "Some of these results are doubtful; see the notes after them.", "values": {"static_permittivity": 12.4, "electronic_permittivity": 7.51, "ionic_permittivity": 4.86, "refractive_index": 2.74, "principal_refractive_indices": [2.712, 2.727, 2.784], "birefringence": 0.071, "reflectance_below_the_gap": 0.217, "electronic_polarisability_Å3_per_formula_unit": 32.5, "static_permittivity_tensor": [[16.4, 0, 0], [0, 10.5, 0], [0, 0, 10.2]], "electronic_permittivity_tensor": [[7.75, 0, 0], [0, 7.43, 0], [0, 0, 7.36]], "born_charges_e": [{"site": "In1", "mean": 2.43, "tensor": [[2.58, 0, 0], [0, 2.01, 0.18], [0, -0.02, 2.71]]}, {"site": "In2", "mean": 2.92, "tensor": [[3.01, 0, 0], [0, 3.1, -0.89], [0, 0.69, 2.64]]}, {"site": "In3", "mean": 2.83, "tensor": [[2.93, 0, 0], [0, 3.2, 0.6], [0, -0.87, 2.35]]}, {"site": "As", "mean": -1.99, "tensor": [[-2.14, 0, 0], [0, -1.74, -0.03], [0, 0.19, -2.1]]}, {"site": "Se1", "mean": -2.02, "tensor": [[-2.54, 0, 0], [0, -1.71, -0.87], [0, -0.69, -1.8]]}, {"site": "Se2", "mean": -1.72, "tensor": [[-0.83, 0, 0], [0, -2.88, 0.1], [0, 0.08, -1.45]]}, {"site": "S", "mean": -2.44, "tensor": [[-3.01, 0, 0], [0, -1.98, 0.79], [0, 0.62, -2.35]]}], "infrared_active_frequencies_cm-1": [15, 28, 30, 50, 55, 58, 59, 68, 79, 90, 95, 103, 134, 151, 170, 179, 191, 198, 202, 203, 216, 217, 226, 228, 236, 236, 241, 248, 249, 249, 304, 310], "permittivity_that_each_adds": [0.13, 0.0, 1.62, 0.04, 0.01, 0.0, 0.0, 0.03, 0.0, 0.19, 0.11, 0.01, 0.01, 0.0, 0.45, 0.0, 0.11, 0.09, 0.11, 0.23, 0.33, 0.05, 0.31, 0.37, 0.06, 0.01, 0.01, 0.01, 0.37, 0.0, 0.09, 0.12], "other_optical_frequencies_cm-1": [26, 38, 52, 55, 177, 227, 250], "highest_polar_longitudinal_frequency_cm-1": 320}, "structure": {"cell": {"a": 4.116, "b": 16.499, "c": 5.856}, "sites": [["In", "2a", 0, 0.0679, 0], ["In", "2a", 0, 0.5658, 0.0231], ["In", "2a", 0, 0.8007, 0.0222], ["As", "2a", 0, 0.9323, 0.7688], ["Se", "2a", 0, 0.4264, 0.8072], ["Se", "2a", 0, 0.6832, 0.7476], ["S", "2a", 0, 0.1975, 0.7792]], "relaxed_in": "r²SCAN+rVV10", "starting_structure": "a calculated one, made by putting other elements into a structure from the Materials Project or the Crystallography Open Database and relaxing it with the learned potential PET-OMat"}, "ground_state": {"method": "r²SCAN+rVV10", "program": "dft", "energy_above_hull_meV_per_atom": 36, "magnetic_order": "none"}, "notes_on_the_results": {"notes": ["The least direct gap is only 0.50 eV in r²SCAN+rVV10, whose gaps are usually too narrow, so the electronic permittivity and the figures that grow with it may be too large. In our tests r²SCAN's ε∞ was 7% above measurement in GaAs, but 29% in Cu₂O, whose band edge has d states.", "Of the 4.86 that the ions add to the mean permittivity, 1.62 comes from the vibration at 30 cm⁻¹ (kinetic energy 86% Se and 14% In) and 0.45 from that at 170 cm⁻¹ (62% Se and 38% In). The lowest vibration that adds 0.1 or more is at 15 cm⁻¹ (59% In, 26% Se and 11% As), and adds 0.13. The polar vibrations' mean frequency, weighted by what each adds and taken over inverse squares, is 44 cm⁻¹.", "The lowest optical vibration's kinetic energy is 59% In, 26% Se and 11% As, and the highest one's 85% S and 14% In.", "The lowest frequency is too near zero to tell whether the crystal would distort, since for such a vibration a real one under 20 cm⁻¹ can't be told from an imaginary one.", "The remaining notes are on the crystal's structure and ground state.", "In r²SCAN+rVV10, a gap as narrow as this crystal's is often half the real one, or less."]}, "run_times": {"this_property": ["r²SCAN+rVV10 finite-difference Γ-point phonons with their ground state, 2 runs (14 atoms): 4.8 min (112 k-points) and 14 min (420 k-points) on 16 vCPUs (AMD EPYC).", "r²SCAN DFPT permittivity and Born charges with their ground state (14 atoms, 112 k-points, further k-points of its own for the field's response): 88 s on 16 vCPUs (AMD EPYC).", "Together these used 5.4 vCPU-hours."]}}